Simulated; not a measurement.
{"formula": "CaFeIr", "space_group": "Imma", "property": "magnetocrystalline anisotropy and orbital moments", "method": {"name": "r²SCAN with spin–orbit coupling, in the projected form, by second variation, summed by tetrahedra, without the spins' canting", "program": "dft", "known_error": "On 20 ferromagnetic metals in our tests, given their measured structures and orders, it had the measured easy direction for 16 and the anisotropy constant within a factor of two for 10, but another order can reverse its sign. r²SCAN has no unique form for spins that can tilt. On 60 random magnets with small cells, in the DFT code but with smearing, older PAW data and coarser k-meshes, the spin–orbit part in its multicollinear form, which we trust less, differed from the projected form's by a median of 21%, and had the other sign for 6."}, "notes": ["With so heavy an element, second variation can be a third off a self-consistent result.", "The anisotropy is for 0 K, and includes the dipolar energy. We haven't tested the orbital moments against measurements.", "The remaining notes are on the crystal's structure and ground state.", "r²SCAN puts the magnetic metals Cr, Fe and Co too low in energy beside many of their compounds, so one that has been made can seem unstable, most of all where that element is among its competing phases.", "r²SCAN can give a metal moments that are too large, or that the real one lacks, and can choose the wrong order."], "caution": "The crystal's structure or ground state is in some doubt; see the notes after the results.", "structure": {"cell": {"a": 5.186, "b": 5.569, "c": 7.213}, "sites": [["Ca", "4e", 0, 0.25, 0.629], ["Fe", "4c", 0.25, 0.25, 0.25], ["Ir", "4a", 0, 0, 0]], "relaxed_in": "r²SCAN", "starting_structure": "a calculated one from the Alexandria database"}, "values": {"anisotropy_constant_MJ_per_m3": 1.22, "anisotropy_energy_meV_per_magnetic_atom": 0.4, "easy_axis": "[0 −0.95 1]", "hard_axis": "[0 1 0.57]", "direction_is_clear_of_the_k_point_error": true, "orbital_moments_μB": {"spins along [0 −0.95 1]": {"Ca": 0.0, "Fe": 0.09, "Ir": 0.036}, "spins along a": {"Ca": -0.003, "Fe": 0.083, "Ir": 0.007}}}, "ground_state": {"method": "r²SCAN", "program": "dft", "energy_above_hull_meV_per_atom": 51, "magnetic_order": "antiferromagnetic"}, "notes_on_the_results": {"notes": ["In the calculated order, spins are parallel out to 2.59 Å, and opposed in half of the Fe–Fe pairs at 4.56 Å and in none at 5.19 Å. The real crystal's pattern can be another.", "Spin–orbit coupling is added to the collinear state by second variation. In r²SCAN the spin moments within atomic spheres are Ca ±0.03; Fe ±2.99; Ir ±0.21 and 0.00 μB.", "The easiest direction is [0 −0.95 1]. Spins along a cost 0.396 meV per magnetic atom more, and along [0 1 0.57], the hardest, 2.920. The barrier between the first two is K = 1.22 MJ/m³, to within about 0.07 from the k-points and how they are summed. The order has less symmetry than the crystal, and this is for the domain whose spins are reversed by the shortest step along [1 1 −1] and kept by that along [111].", "In meV per magnetic atom, the energy along a less that along [0 −0.95 1] is made of +0.47 from spin–orbit coupling in second variation with smearing, +0.05 from removing the smearing and −0.12 from the dipolar fields between the atoms (without a sample's shape). Half the change in each element's spin–orbit energy is Ca −0.04, Fe +0.28, Ir −0.06. That splits what two elements cause together equally between them, and would add up to the first part if second order were exact. Here the shares add up to +0.18, which is far from it, so they are at best a rough guide to which element causes the anisotropy.", "Orbital moments are means over a site's atoms, projected on orthogonalised (Löwdin) atomic orbitals, in second variation, and positive where parallel to the atom's spin.", "The dipolar part is summed over the spin density of the run without spin–orbit coupling. It leaves out each atom's field on itself, taking an atom to be all the points that lie nearest to it.", "In its projected form, r²SCAN sees the spin density only along the direction that is being tested, so a tilt of the spins away from that direction has no exchange field. Symmetry lets the spins cant when they lie along some of these directions. The projected form leaves out the energy of that canting, which can exceed the whole anisotropy, and reverse its sign.", "The finest k-mesh has 5,292 points. The directions' energies are summed on it by tetrahedra, which have no smearing but converge more slowly with the k-mesh. The density, the spin and orbital moments and the elements' shares have a Gaussian smearing of 0.1 eV. The PAW data and the cutoff, of 627 eV, are the defaults of the DFT code.", "The remaining notes are on the crystal's structure and ground state.", "In its magnetic order, a distortion strains the crystal by up to 0.7%, which is averaged out in the structure that is given."]}, "run_times": {"this_property": ["r²SCAN single point (12 atoms, 196 k-points, spin-polarised): 60 s on 8 vCPUs (Intel Xeon).", "NumPy and SciPy, dipolar sum over the spin density: 9 s on 8 vCPUs (Intel Xeon).", "r²SCAN single point with force-theorem magnetic anisotropy, continued from the converged state, 2 runs (12 atoms, 196 k-points, spin-polarised): 16 min (1,568-point k-mesh for the non-self-consistent bands) and 37 min (5,292-point k-mesh for the non-self-consistent bands) on 8 vCPUs (Intel Xeon).", "Together these used 7.2 vCPU-hours."]}}